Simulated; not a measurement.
{"film": "amorphous In–Sn oxide (In:Sn = 5:1)", "defect": "an oxygen vacancy", "series": "Oxygen vacancies in amorphous In–Sn oxide (In:Sn = 5:1), from site to site", "method": "Plane-wave PAW DFT in our DFT code, at the one k-point (¼, ¼, ¼) and at the film's own fixed lattice. r²SCAN found the structures, with the middle of a smooth cutoff at 330 eV in the searches and then at 540 eV. HSE06, DD-PBE0 and HISS are single points at those structures, at 510 eV. DD-PBE0 has 1/ε∞ = 0.242 of exact exchange, by the film's calculated ε∞, and HISS is a double range-separated hybrid. An even number of electrons was relaxed without spin, and then tested for a lower magnetic state in r²SCAN, but in the hybrids only at saddles with a narrow gap. \"HSE06, relaxed\" is no single point, but has each structure converged again in HSE06. At each charge DFT relaxed starting structures about the site, and for a full shell that stayed there a learned potential proposed more. The lowest form at the site was taken, which needn't be the lowest in the cell. Where hops were searched, it then settled, step by step, into any lower minimum that it reaches with its electrons kept, either over less than 0.2 eV or, if that minimum is no hop away, by a way no higher than its lowest hop. Values are for the settled form unless they say otherwise. A vacancy lies at that O site of the perfect film which is left over when all O are matched to those by the least movement, so it can move while trapped electrons stay on some of the same metals. An ionised one often settles at another site, and its main level then includes that move. Annealing, which wasn't done, would let an ionised one find lower sites and the glass close up further about it, and so raise its levels. Where no other start held two electrons, some moved metals or an O by 1 to 3 Å to make room for them, and how fast such a form arises is unknown. A formation energy has the Fermi level at the conduction edge, counts O from ½O₂ and H from ½H₂ at rest, and has Kumagai and Oba's correction for a charge's images. A level (q/q′) is the Fermi level at which those charges tie. Levels are counted from the same method's conduction edge in the perfect cell, with its atoms at rest, so a negative one is in the gap and a positive one in the band. That edge is at Γ, from a 2×2×2 mesh. Electrons that spread over more than a quarter of the atoms are the band's, and give no value. Atoms' shares and charges, lengths and harmonic wavenumbers are r²SCAN's. A free energy adds the ideal gas and three modes for each atom that comes or goes, and no other change in the film's vibrations or edges. To see whether the glass itself had relaxed, each full shell's form was undone, with any missing O put back in the best of up to 25 holes. A form one hop away wasn't, and may include such a gain. It's the end of one of the lowest few hops, and others may end lower. A metal counts as bonded to O and to H within 2.65 and 2.45 Å for In and 2.6 and 2.35 Å for Sn. A bond to O is broken or made if it passes that by 0.15 Å on both sides. Coordinates are in Å from the O, the vacant site, the H or the middle of two H.", "film's_making": "The film is modelled by 6 cubic and periodic cells of 155 atoms, with no surface and no hydrogen of their own. They're fully oxidised (In at +3, Sn at +4), so no cation dopes them, and they have no carriers. A learned potential cooled each from a melt, at 30 K/ps from 1,900 to 700 K, at no pressure. Its cations began mixed at random, and cells so small can't show whether they would separate. 3 more of this film's cells were dropped for beginning to crystallise. r²SCAN relaxed the cells to zero pressure, though a cube keeps a shear stress, mostly of 1 to 2 GPa, and aged them: it put a vacancy (neutral, and +2) or a proton at each O, or a hydride beside each metal atom, relaxed, undid that and relaxed again, and kept forms that were over 0.04 eV lower with no O–O or metal–metal bond. A wider search can still find lower ones. A sputtered or ALD film isn't made so, and its structure may differ.", "known_errors": "A random sample of defects was repeated, across some tens of amorphous oxides of In or Sn with various other cations. At the same structures, 34 r²SCAN levels differed in VASP by 0.03 eV, and 70 formation energies by 0.05 (root mean squares; 2 and 4% of the gap). From each method's conduction edge, 136 levels lay on average 0.53 eV higher in r²SCAN than in the RPA with G₀W₀'s edge, and 0.38 higher in HSE06 (20 and 14% of G₀W₀'s gap). DD-PBE0's and HISS's differed from the RPA's by 2 and 4% of it (root mean squares), though their gaps are 19 and 23% wider. None of those was a one-electron level, or that of a hydroxyl's own search. The following tests are of the same methods in amorphous In–Ga–Zn oxides, and not in this film. At 34 sites r²SCAN's search was repeated with twice the effort and another seed. Of their 60 forms, 49 kept their energy within 0.05 eV. Seven came out lower, by up to 0.4 eV (about 30% of r²SCAN's gap), and four higher, by up to 0.75. Forms in five compositions were relaxed again in cells eight times as large, in r²SCAN at the lower cutoff and with no new search. Some bare vacancies then gave their electrons to the band, and fell by 0.4 to 1.5 eV (30% of r²SCAN's gap or more), so the small cell can hold forms that a film wouldn't. They were all three neutral ones whose filled level lay within 0.3 eV of the conduction edge, three of 13 from there to 0.7, and seven of nine at +1 within 0.6, but none of 13 deeper forms. With electrons kept at the defect, 39 levels moved by 0.05 eV (root mean square; 4% of that gap), and 81 formation energies by 0.06, but 20 others, in which more than five atoms move over 0.5 Å, by 0.18 (15%). Where the ionised vacancy barely stays at its site, how far it settles depends on the search. ", "lab_check": "Nothing that this method gives for defects in this film has been checked against measurements. Against six measured amorphous oxides with Sn or Mg, HSE06's gaps were on average 31% too narrow, and HISS's and DD-PBE0's 12 and 15% off (root mean squares). What follows is of the same method in oxides of In, Ga and Zn alone. We found no measured thermodynamic level or formation energy of this defect in an amorphous film, so those and their trends with composition are unchecked. In crystalline ZnO, each method makes the vacancy deep, with no stable +1 charge, as is observed. Its filled level's depth there was 32% (1.0 eV) less than its absorption peak's energy in HSE06, which misses our bar of 0.8 eV, and 9 to 11% less in DD-PBE0 and HISS. With no bar set, 53 neutral vacancies' filled levels in amorphous InGaZnO₄ were compared with the mean optical depths of states in two sorts of transistor, which were put down to vacancies only by comparison with DFT. On average HSE06's were 17 and 31% too shallow, DD-PBE0's 36 and 13% too deep, and HISS's within 15%. HSE06's gap of amorphous InGaZnO₄ is 21% under measured ones, and DD-PBE0's and HISS's are 8 to 9% over.", "cell": {"atoms": "In50 Sn10 O95", "side_Å": 12.66, "film's_density_g/cm³": 6.92}, "site": "cell 5, site 86 (In2Sn), an O that was chosen at random, apart from its cell's others", "that_O_in_the_perfect_film": {"its_metals_(and_how_many_O_each_has)": "Sn at 2.03 Å (5 O), In at 2.06 Å (5 O), In at 2.11 Å (5 O)", "Bader_charge_e": -1.27, "electron's_potential_energy_over_the_mean_at_O_eV": -0.12, "atoms_within_3.5_Å_xyz": "O 0.00 0.00 0.00; Sn -0.72 1.44 -1.24; In -1.22 -1.61 0.43; In 2.02 -0.58 0.11; O -0.92 -0.04 -2.55; O 0.03 -2.08 2.00; O 0.91 2.56 -0.98; O 1.99 0.13 2.17; O -2.43 1.77 -0.16; O 2.52 0.18 -1.83; O -0.03 2.70 1.63; O -0.60 -2.93 -1.07"}, "cell's_gap_eV": {"r²SCAN": 1.1, "HSE06": 2.04, "DD-PBE0": 2.65, "HISS": 2.99, "HSE06, relaxed": 2.08}, "calculated_static_permittivity_in_the_correction": 17.0, "charges": [{"charge": "+2", "starting_structures": "27, of which 9 went to another place or bonding", "has_settled_at_another_O_site": {"its_metals_(and_how_many_O_each_has)": "Sn at 1.98 Å (5 O), In at 2.10 Å (6 O), In at 2.21 Å (6 O)", "Bader_charge_e": -1.28, "electron's_potential_energy_over_the_mean_at_O_eV": 0.12}, "from_the_chosen_site_Å": 2.71, "film's_change": {"furthest_move": "O by 2.20 Å", "move_over_0.5_Å": "2 O, 1 Sn and 1 In", "bonds_broken": "3 In–O", "bonds_made": "4 In–O and 1 Sn–O"}, "atoms_within_3.5_Å_xyz": "In -1.54 -0.24 -1.48; O 0.80 -0.08 2.03; O 0.23 -1.30 -2.32; Sn 0.21 1.81 1.98; In 0.79 -2.49 -0.71; O -1.50 -2.20 -0.59; O -0.64 2.72 0.34; O -3.01 0.41 0.01; O 0.48 -2.90 1.38; O -1.31 1.42 -2.70; In -0.31 -1.65 2.88; O 1.59 0.81 -2.86; O 3.41 0.24 0.64", "formation_energy_eV": {"r²SCAN": 2.12, "HSE06": 2.12, "DD-PBE0": 2.68, "HISS": 3.2, "HSE06, relaxed": 2.15}, "of_which_the_images'_correction_in_r²SCAN_eV": 0.29, "a_lower_form_one_hop_away": {"hop": "the vacancy moves", "barrier_in_r²SCAN_eV": 1.2, "formation_energy_eV": {"r²SCAN": 1.65, "HSE06": 1.77, "DD-PBE0": 2.31, "HISS": 3.0, "HSE06, relaxed": 1.74}}, "formation_energy_at_the_chosen_site,_before_it_settles_eV": {"r²SCAN": 2.19, "HSE06": 2.14, "DD-PBE0": 2.7, "HISS": 3.16, "HSE06, relaxed": 2.2}}, {"charge": "+1", "starting_structures": "5, of which 5 gave electrons to the conduction band", "no_form": "r²SCAN found none here, and the hybrids weren't tried."}, {"charge": "0", "starting_structures": "26, of which 2 gave electrons to the conduction band", "trapped_electrons": {"of_the_highest_filled_level": "In with 4 O has 18% (and gains 0.58 e), Sn with 4 O has 10% (and gains 0.44 e)", "closest_of_those_metals": "In–Sn at 3.08 Å, against 3.50 in the perfect film"}, "film's_change": {"furthest_move": "In by 0.32 Å"}, "atoms_within_3.5_Å_xyz": "In -1.12 -1.33 0.30; Sn -0.80 1.38 -1.15; In 2.06 -0.61 0.10; O -0.88 -0.07 -2.51; O 0.89 2.42 -0.88; O 0.04 -2.00 1.91; O 1.95 0.14 2.09; O 2.47 0.14 -1.84; O -2.53 1.77 -0.08; O -0.09 2.64 1.62; O -0.58 -2.90 -1.06; O -2.53 -1.12 2.04", "trapped_electrons'_Kohn–Sham_level_eV": {"r²SCAN": -0.4, "HSE06": -0.86, "DD-PBE0": -1.45, "HISS": -1.35, "HSE06, relaxed": -0.9}, "formation_energy_eV": {"r²SCAN": 3.45, "HSE06": 3.32, "DD-PBE0": 3.32, "HISS": 3.88, "HSE06, relaxed": 3.31}}], "level_(+2/0)_from_the_conduction_edge_eV": {"r²SCAN": 0.66, "HSE06": 0.6, "DD-PBE0": 0.32, "HISS": 0.34, "HSE06, relaxed": 0.58}, "that_level_with_the_lower_forms_one_hop_away_eV": {"r²SCAN": 0.9, "HSE06": 0.78, "DD-PBE0": 0.5, "HISS": 0.44, "HSE06, relaxed": 0.78}, "stable_charge_at_the_conduction_edge,_before_any_hop": {"r²SCAN": "+2", "HSE06": "+2", "DD-PBE0": "+2", "HISS": "+2", "HSE06, relaxed": "+2"}, "those_methods_agree_on_it": true, "levels_with_every_charge_at_the_chosen_site_eV": {"(+2/0)": {"r²SCAN": 0.63, "HSE06": 0.59, "DD-PBE0": 0.31, "HISS": 0.36, "HSE06, relaxed": 0.56}}, "notes": ["At charge +2, a plain relaxation, as the O left it, took the vacancy to another site, and lower than its form at the chosen site settled, so it settled from there instead."], "note_on_the_runs": "A run of rough relaxations has up to four, with the time of all and the steps of the longest.", "run_times": ["rough r²SCAN relaxations of a search, in our DFT code, 35 runs (154 to 155 atoms): 145 to 1,701 s each on 4 vCPUs (AMD EPYC, Intel Xeon).", "relaxations with a learned potential, and not DFT, 2 runs (154 atoms): 5 to 9 s each on one shared H100.", "r²SCAN relaxation and single point, in our DFT code, 4 runs (154 to 155 atoms): 131 to 291 s each on 8 vCPUs (AMD EPYC, Intel Xeon).", "single points in HSE06, DD-PBE0, HISS, with the search for lower states, in our DFT code, 2 runs (154 atoms): 556 to 1,231 s each on 16 vCPUs (AMD EPYC, Intel Xeon).", "HSE06 relaxation and single point, in our DFT code, 3 runs (154 atoms): 343 to 385 s each on 16 vCPUs (AMD EPYC).", "single points in HSE06, DD-PBE0, HISS, with the search for lower states, in our DFT code, 2 runs (154 to 155 atoms): 41 to 53 s each on one H100.", "the molecule O₂ in each method, in our DFT code (2 atoms): 290 s on 8 vCPUs (AMD EPYC).", "r²SCAN force constants by finite differences, in our DFT code (155 atoms): 378 s on 8 vCPUs (Intel Xeon).", "HSE06 relaxation and single point, in our DFT code (155 atoms): 22 s on one H100.", "single points in r²SCAN, HSE06, DD-PBE0, HISS, with the search for lower states, in our DFT code (155 atoms): 112 s on one H100.", "single points in HSE06, with the search for lower states, in our DFT code (155 atoms): 33 s on one H100."]}